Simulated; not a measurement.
{"material": "amorphous Ga₀.₉Ti₀.₁O₁.₁₃N₀.₂₈ on Ge", "family": "amorphous insulators on silicon, germanium and other cubic channels", "design": {"channel": "Ge", "host": "Ga", "guest": "Ti", "share": 0.1, "nitrogen": 0.2}, "what": "one periodic stack of amorphous Ga₀.₉Ti₀.₁O₁.₁₃N₀.₂₈ and Ge(001), with two interfaces", "formula": "Ga57Ti6Ge88N21O82", "method": "A stack is periodic, with two abrupt interfaces on Ge(001), and has no native oxide, interlayer, hydrogen or fixed charge. The insulator has just enough extra anions to take the electrons of the faces' cut bonds. The insulator was melted and quenched between the faces by the learned potential PET-MAD, with every mass set to 25 u, under restraints that keep the channel whole, its back bonds free of anions, the anions apart and the film unpolarised. Then r²SCAN relaxed it for up to about eight steps at one k-point, with the channel's inner planes held, and lined up the two sides by the potentials at their atoms. The insulator's edges are medians over 6 cells of the glass alone, which PET-MAD quenched and r²SCAN relaxed. They are from PBE0 with 1/ε∞ of exact exchange, in one snapshot of PET-MAD's zero-point and 300 K vibrations. The channel's edges are HSE06's at r²SCAN's lattice, with the valence edge raised as spin–orbit coupling raises r²SCAN's. The code is our DFT code, but for the channel's lattice and spin–orbit shift and the glass's ε∞, which are VASP's.", "check_against_measurements": {"summary": "This method failed its check, against internal photoemission from one group on 12 channels and photoemission from seven groups on silicon. Between channels, a change in the insulator's conduction edge over the channel's valence edge was 0.68 eV off (root mean square), where 0.5 was allowed and predicting no change gives 0.70. A change of insulator was 0.69 eV off for electrons, against 0.64, and 0.87 for holes, against 0.92. Without silica, both were about twice as far off as predicting no change. Against internal photoemission, the conduction edges of insulators other than silica lay 0.5 eV too low on silicon, on average, and 0.5 eV too high on germanium. Barriers for holes were 0.7 eV too high on average, and Al₂O₃'s and HfO₂'s on silicon 0.9 to 2.3 eV too high. Nine of the alloy channels weren't compared, SiGe among them. The channel's gap, which the barrier for electrons subtracts, is unchecked, as are the density, the permittivity and the bonds.", "properties": {}}, "caveats": ["The potential feels no long-range field, and it sets where the ions near the interface end up, and so the interface's dipole. Melting eight pairs again in r²SCAN moved their mean barriers by up to 0.7 eV, and the standard errors leave that out.", "A stack has a gap if r²SCAN gives it over 0.3 eV at its one k-point. The others are averaged in, and the mean is unsound if they are the majority.", "By our own rule, a cell is partly crystallised if its cations' strongest Bragg peak is over half a perfect crystal's. Glassy ones have 0.15 to 0.4 of it, and some lie between.", "The hybrid's gaps of these glasses can miss those of real films by about 2 eV either way. Silica's is 9.9 eV against a measured 8.9 (Afanas'ev and Stesmans, 2000)."], "this_stack": {"electron_barrier_ev": 0.176, "hole_barrier_ev": 3.166, "r2scan_gap_at_one_k_point_ev": 0.471}, "mean_of_all_stacks": {"electron_barrier_ev": 0.515, "hole_barrier_ev": 2.828, "percent_with_a_gap": 90.0}, "partly_crystallised": false, "strongest_bragg_peak_of_the_cations": 0.224, "mean_atom_of_the_channel_faces": {"bonds_to_insulator_anions": 2.0, "bonds_to_insulator_cations": 0.062, "bonds_along_the_face": 0.0, "share_with_under_four_bonds": 0.0}, "largest_force_left_ev_angstrom": 0.083, "quench_ps": 14.4, "structure_from_learned_potential": {"lattice_angstrom": [[11.361, 0.0, 0.0], [0.0, 11.361, 0.0], [0.0, 0.0, 33.388]], "sites_fractional": [["Ge", 0.0234, 0.0125, 0.4201], ["Ge", 0.2322, 0.2131, 0.4292], ["Ge", 0.0421, 0.515, 0.4191], ["Ge", 0.252, 0.7241, 0.4272], ["Ge", 0.5546, 0.0168, 0.4297], ["Ge", 0.7476, 0.2446, 0.4277], ["Ge", 0.5144, 0.5094, 0.4245], ["Ge", 0.8298, 0.8185, 0.4372], ["Ge", 0.1434, 0.3642, 0.3805], ["Ge", 0.3891, 0.1148, 0.3888], ["Ge", 0.1428, 0.8718, 0.3835], ["Ge", 0.3862, 0.6257, 0.3809], ["Ge", 0.6305, 0.3734, 0.3837], ["Ge", 0.8833, 0.1332, 0.3824], ["Ge", 0.6598, 0.8784, 0.3861], ["Ge", 0.8837, 0.6393, 0.3897], ["Ge", 0.0043, 0.2551, 0.3396], ["Ge", 0.2607, 0.0021, 0.3419], ["Ge", 0.0054, 0.7526, 0.3419], ["Ge", 0.2576, 0.5023, 0.3395], ["Ge", 0.5002, 0.2496, 0.3427], ["Ge", 0.7587, 0.008, 0.3398], ["Ge", 0.5135, 0.7588, 0.3428], ["Ge", 0.7558, 0.5079, 0.3438], ["Ge", 0.125, 0.125, 0.2977], ["Ge", 0.375, 0.375, 0.2977], ["Ge", 0.125, 0.625, 0.2977], ["Ge", 0.375, 0.875, 0.2977], ["Ge", 0.625, 0.125, 0.2977], ["Ge", 0.875, 0.375, 0.2977], ["Ge", 0.625, 0.625, 0.2977], ["Ge", 0.875, 0.875, 0.2977], ["Ge", 0.0, 0.0, 0.2552], ["Ge", 0.25, 0.25, 0.2552], ["Ge", 0.0, 0.5, 0.2552], ["Ge", 0.25, 0.75, 0.2552], ["Ge", 0.5, 0.0, 0.2552], ["Ge", 0.75, 0.25, 0.2552], ["Ge", 0.5, 0.5, 0.2552], ["Ge", 0.75, 0.75, 0.2552], ["Ge", 0.125, 0.375, 0.2127], ["Ge", 0.375, 0.125, 0.2127], ["Ge", 0.125, 0.875, 0.2127], ["Ge", 0.375, 0.625, 0.2127], ["Ge", 0.625, 0.375, 0.2127], ["Ge", 0.875, 0.125, 0.2127], ["Ge", 0.625, 0.875, 0.2127], ["Ge", 0.875, 0.625, 0.2127], ["Ge", 0.0, 0.25, 0.1701], ["Ge", 0.25, 0.0, 0.1701], ["Ge", 0.0, 0.75, 0.1701], ["Ge", 0.25, 0.5, 0.1701], ["Ge", 0.5, 0.25, 0.1701], ["Ge", 0.75, 0.0, 0.1701], ["Ge", 0.5, 0.75, 0.1701], ["Ge", 0.75, 0.5, 0.1701], ["Ge", 0.125, 0.125, 0.1276], ["Ge", 0.375, 0.375, 0.1276], ["Ge", 0.125, 0.625, 0.1276], ["Ge", 0.375, 0.875, 0.1276], ["Ge", 0.625, 0.125, 0.1276], ["Ge", 0.875, 0.375, 0.1276], ["Ge", 0.625, 0.625, 0.1276], ["Ge", 0.875, 0.875, 0.1276], ["Ge", 0.0008, 0.0023, 0.0853], ["Ge", 0.2552, 0.2484, 0.0822], ["Ge", 0.0063, 0.4994, 0.0841], ["Ge", 0.2461, 0.7522, 0.0863], ["Ge", 0.493, 0.0079, 0.0836], ["Ge", 0.7518, 0.2475, 0.0854], ["Ge", 0.4957, 0.5016, 0.0817], ["Ge", 0.7501, 0.7463, 0.0854], ["Ge", 0.1371, 0.3795, 0.0412], ["Ge", 0.3843, 0.1378, 0.0332], ["Ge", 0.1262, 0.8791, 0.0432], ["Ge", 0.3622, 0.6329, 0.0419], ["Ge", 0.6255, 0.3645, 0.0414], ["Ge", 0.883, 0.1294, 0.0427], ["Ge", 0.6181, 0.8725, 0.0474], ["Ge", 0.8781, 0.6241, 0.0426], ["Ge", 0.0029, 0.2649, 0.9991], ["Ge", 0.2693, 0.9769, 0.9976], ["Ge", 0.973, 0.7818, 0.0024], ["Ge", 0.243, 0.5141, 0.9946], ["Ge", 0.5558, 0.2247, 0.9865], ["Ge", 0.7424, 0.0011, 0.0091], ["Ge", 0.4825, 0.7696, 0.0026], ["Ge", 0.781, 0.4642, 0.0054], ["O", 0.8405, 0.5684, 0.6588], ["O", 0.2954, 0.8105, 0.6797], ["Ti", 0.0021, 0.3212, 0.5866], ["Ga", 0.6688, 0.9216, 0.5096], ["O", 0.1467, 0.6138, 0.4398], ["Ga", 0.1402, 0.3614, 0.4999], ["O", 0.1235, 0.7225, 0.8859], ["O", 0.1944, 0.1297, 0.7367], ["O", 0.1926, 0.965, 0.9472], ["Ga", 0.7976, 0.0025, 0.7843], ["Ga", 0.0992, 0.5826, 0.9135], ["O", 0.7629, 0.3255, 0.6746], ["O", 0.3879, 0.8861, 0.9819], ["Ga", 0.0525, 0.7471, 0.7576], ["N", 0.2663, 0.2742, 0.4779], ["Ga", 0.7709, 0.7357, 0.7695], ["O", 0.2994, 0.6854, 0.936], ["N", 0.0067, 0.3326, 0.5326], ["O", 0.3168, 0.7281, 0.4757], ["O", 0.6257, 0.6184, 0.4339], ["O", 0.1174, 0.1135, 0.4456], ["Ti", 0.0215, 0.1412, 0.8294], ["O", 0.0729, 0.9468, 0.5555], ["O", 0.7097, 0.9063, 0.9203], ["Ga", 0.8104, 0.4717, 0.7004], ["O", 0.1982, 0.1933, 0.5899], ["N", 0.616, 0.5123, 0.6019], ["O", 0.5379, 0.2659, 0.9356], ["O", 0.7908, 0.3116, 0.472], ["Ga", 0.5837, 0.1289, 0.8424], ["Ga", 0.343, 0.1141, 0.7612], ["O", 0.685, 0.1604, 0.5992], ["O", 0.481, 0.811, 0.8076], ["O", 0.9362, 0.0069, 0.9154], ["O", 0.4341, 0.128, 0.5948], ["Ga", 0.6202, 0.6661, 0.6973], ["Ga", 0.5343, 0.8729, 0.7623], ["N", 0.7598, 0.7899, 0.4859], ["O", 0.3072, 0.5558, 0.7362], ["O", 0.0363, 0.2512, 0.7938], ["Ga", 0.5249, 0.6243, 0.8398], ["O", 0.5222, 0.261, 0.5239], ["N", 0.0256, 0.7592, 0.6347], ["Ga", 0.3298, 0.7615, 0.5769], ["O", 0.4645, 0.2391, 0.7589], ["O", 0.5526, 0.4853, 0.8015], ["Ga", 0.9755, 0.0509, 0.6468], ["O", 0.1168, 0.4709, 0.7705], ["Ti", 0.4736, 0.9446, 0.5971], ["Ga", 0.6404, 0.7563, 0.922], ["N", 0.9588, 0.4869, 0.9015], ["N", 0.5485, 0.6929, 0.962], ["O", 0.1838, 0.4445, 0.8923], ["O", 0.8862, 0.9357, 0.6724], ["O", 0.59, 0.9884, 0.5558], ["Ga", 0.423, 0.9098, 0.6906], ["O", 0.342, 0.6227, 0.838], ["O", 0.1069, 0.3798, 0.6945], ["Ga", 0.3251, 0.4726, 0.8672], ["Ga", 0.0877, 0.0788, 0.926], ["O", 0.8256, 0.6661, 0.5913], ["Ga", 0.575, 0.3718, 0.8948], ["Ga", 0.5784, 0.1249, 0.7409], ["Ti", 0.3383, 0.243, 0.617], ["O", 0.493, 0.5777, 0.6742], ["O", 0.7248, 0.4359, 0.8837], ["Ga", 0.8213, 0.6934, 0.5364], ["O", 0.7127, 0.7861, 0.6723], ["N", 0.2914, 0.8797, 0.8672], ["O", 0.225, 0.5835, 0.667], ["O", 0.9341, 0.1367, 0.602], ["Ga", 0.1519, 0.2281, 0.6936], ["N", 0.9483, 0.2505, 0.8718], ["Ga", 0.5602, 0.1559, 0.5605], ["Ga", 0.8681, 0.3954, 0.8608], ["O", 0.2863, 0.208, 0.6653], ["Ga", 0.22, 0.7472, 0.8399], ["Ga", 0.654, 0.2197, 0.6524], ["O", 0.1112, 0.0149, 0.8034], ["O", 0.4874, 0.7745, 0.5996], ["O", 0.8847, 0.3612, 0.9848], ["Ga", 0.2475, 0.5093, 0.5762], ["Ga", 0.1324, 0.8499, 0.6701], ["Ti", 0.8459, 0.7819, 0.6346], ["Ga", 0.2306, 0.8178, 0.9183], ["N", 0.3165, 0.9257, 0.5817], ["O", 0.7, 0.1445, 0.8848], ["O", 0.7949, 0.7056, 0.9136], ["Ga", 0.0496, 0.3409, 0.9107], ["O", 0.85, 0.4457, 0.808], ["Ga", 0.5019, 0.4516, 0.6345], ["Ga", 0.2541, 0.5597, 0.7896], ["O", 0.0368, 0.6321, 0.717], ["N", 0.9463, 0.9214, 0.457], ["N", 0.6983, 0.114, 0.6995], ["Ga", 0.188, 0.029, 0.5862], ["Ga", 0.8126, 0.5439, 0.9199], ["O", 0.3573, 0.0935, 0.8151], ["Ga", 0.0681, 0.7875, 0.5762], ["Ga", 0.3568, 0.6546, 0.6942], ["Ga", 0.0662, 0.0259, 0.749], ["O", 0.3172, 0.4092, 0.8145], ["O", 0.8488, 0.8894, 0.9879], ["O", 0.5423, 0.9485, 0.4765], ["O", 0.3541, 0.4138, 0.6061], ["Ga", 0.8897, 0.4074, 0.4989], ["O", 0.6414, 0.6969, 0.5355], ["O", 0.0221, 0.4353, 0.465], ["N", 0.4532, 0.0054, 0.7368], ["N", 0.0745, 0.2255, 0.9515], ["O", 0.7165, 0.5116, 0.9613], ["O", 0.114, 0.5541, 0.9683], ["O", 0.8149, 0.8996, 0.6011], ["Ga", 0.6738, 0.6392, 0.4838], ["O", 0.8072, 0.5498, 0.5069], ["O", 0.4011, 0.6237, 0.5509], ["N", 0.4621, 0.4795, 0.4754], ["O", 0.9983, 0.1666, 0.6854], ["O", 0.8779, 0.0487, 0.831], ["O", 0.5109, 0.2946, 0.648], ["O", 0.0048, 0.7761, 0.9507], ["O", 0.1262, 0.9916, 0.6401], ["N", 0.1931, 0.6723, 0.5836], ["Ga", 0.953, 0.9249, 0.5138], ["N", 0.7267, 0.5864, 0.7353], ["Ga", 0.6242, 0.0452, 0.9218], ["O", 0.1036, 0.4569, 0.6037], ["Ga", 0.8547, 0.1149, 0.8836], ["O", 0.6463, 0.1365, 0.4454], ["Ga", 0.5526, 0.6379, 0.5755], ["O", 0.0916, 0.8843, 0.7233], ["O", 0.6889, 0.6634, 0.8139], ["Ga", 0.4623, 0.3486, 0.8012], ["O", 0.5077, 0.9664, 0.6498], ["Ti", 0.1479, 0.5184, 0.7152], ["Ga", 0.98, 0.3929, 0.7766], ["N", 0.4779, 0.5066, 0.8882], ["N", 0.7038, 0.888, 0.7536], ["O", 0.5203, 0.0149, 0.8771], ["O", 0.3678, 0.4705, 0.9674], ["O", 0.9137, 0.7987, 0.7789], ["O", 0.4958, 0.7675, 0.7174], ["N", 0.1752, 0.7074, 0.7903], ["Ga", 0.8032, 0.0546, 0.5814], ["Ga", 0.7068, 0.5186, 0.7882], ["O", 0.2438, 0.475, 0.5224], ["O", 0.8678, 0.3894, 0.5956], ["O", 0.5388, 0.7472, 0.8787], ["O", 0.9061, 0.0774, 0.7501], ["Ga", 0.7414, 0.9414, 0.6983], ["Ga", 0.1061, 0.6086, 0.63], ["Ga", 0.4147, 0.3298, 0.4931], ["Ga", 0.8697, 0.855, 0.9305], ["Ga", 0.4566, 0.8737, 0.8575], ["Ga", 0.2402, 0.0176, 0.8411], ["O", 0.8124, 0.0069, 0.528], ["O", 0.1385, 0.108, 0.8729], ["O", 0.6536, 0.0986, 0.7928], ["O", 0.532, 0.28, 0.847], ["Ga", 0.4353, 0.5931, 0.9369], ["O", 0.8827, 0.3585, 0.7344], ["Ga", 0.8504, 0.2096, 0.7099], ["N", 0.646, 0.0902, 0.9752], ["Ga", 0.3531, 0.5856, 0.4981], ["Ga", 0.7764, 0.5146, 0.6112], ["O", 0.9653, 0.7677, 0.5335]]}, "structure_after_r2scan": {"lattice_angstrom": [[11.361, 0.0, 0.0], [0.0, 11.361, 0.0], [0.0, 0.0, 33.388]], "sites_fractional": [["Ge", 0.0122, 0.0082, 0.4193], ["Ge", 0.2212, 0.2109, 0.4276], ["Ge", 0.034, 0.5106, 0.4172], ["Ge", 0.242, 0.7212, 0.4253], ["Ge", 0.5429, 0.017, 0.4267], ["Ge", 0.7368, 0.2418, 0.4255], ["Ge", 0.5012, 0.5058, 0.4229], ["Ge", 0.814, 0.8145, 0.4361], ["Ge", 0.1364, 0.3613, 0.3794], ["Ge", 0.3795, 0.1144, 0.388], ["Ge", 0.1338, 0.8705, 0.3834], ["Ge", 0.3791, 0.6258, 0.3798], ["Ge", 0.6213, 0.3717, 0.3829], ["Ge", 0.8771, 0.1317, 0.382], ["Ge", 0.6524, 0.8795, 0.3854], ["Ge", 0.8775, 0.637, 0.3901], ["Ge", 0.0001, 0.2514, 0.3384], ["Ge", 0.2552, 0.9984, 0.3411], ["Ge", 0.0009, 0.749, 0.3415], ["Ge", 0.2536, 0.4992, 0.3388], ["Ge", 0.4956, 0.2463, 0.3414], ["Ge", 0.7555, 0.0061, 0.339], ["Ge", 0.5106, 0.7562, 0.3418], ["Ge", 0.7509, 0.5055, 0.3434], ["Ge", 0.125, 0.125, 0.2977], ["Ge", 0.375, 0.375, 0.2977], ["Ge", 0.125, 0.625, 0.2977], ["Ge", 0.375, 0.875, 0.2977], ["Ge", 0.625, 0.125, 0.2977], ["Ge", 0.875, 0.375, 0.2977], ["Ge", 0.625, 0.625, 0.2977], ["Ge", 0.875, 0.875, 0.2977], ["Ge", 0.0, 0.0, 0.2552], ["Ge", 0.25, 0.25, 0.2552], ["Ge", 0.0, 0.5, 0.2552], ["Ge", 0.25, 0.75, 0.2552], ["Ge", 0.5, 0.0, 0.2552], ["Ge", 0.75, 0.25, 0.2552], ["Ge", 0.5, 0.5, 0.2552], ["Ge", 0.75, 0.75, 0.2552], ["Ge", 0.125, 0.375, 0.2127], ["Ge", 0.375, 0.125, 0.2127], ["Ge", 0.125, 0.875, 0.2127], ["Ge", 0.375, 0.625, 0.2127], ["Ge", 0.625, 0.375, 0.2127], ["Ge", 0.875, 0.125, 0.2127], ["Ge", 0.625, 0.875, 0.2127], ["Ge", 0.875, 0.625, 0.2127], ["Ge", 0.0, 0.25, 0.1701], ["Ge", 0.25, 0.0, 0.1701], ["Ge", 0.0, 0.75, 0.1701], ["Ge", 0.25, 0.5, 0.1701], ["Ge", 0.5, 0.25, 0.1701], ["Ge", 0.75, 0.0, 0.1701], ["Ge", 0.5, 0.75, 0.1701], ["Ge", 0.75, 0.5, 0.1701], ["Ge", 0.125, 0.125, 0.1276], ["Ge", 0.375, 0.375, 0.1276], ["Ge", 0.125, 0.625, 0.1276], ["Ge", 0.375, 0.875, 0.1276], ["Ge", 0.625, 0.125, 0.1276], ["Ge", 0.875, 0.375, 0.1276], ["Ge", 0.625, 0.625, 0.1276], ["Ge", 0.875, 0.875, 0.1276], ["Ge", 0.9979, 0.0034, 0.0853], ["Ge", 0.2529, 0.249, 0.0825], ["Ge", 0.0037, 0.5006, 0.0846], ["Ge", 0.244, 0.753, 0.0861], ["Ge", 0.4907, 0.0068, 0.0835], ["Ge", 0.7487, 0.2489, 0.0856], ["Ge", 0.492, 0.5022, 0.0822], ["Ge", 0.7471, 0.7479, 0.0855], ["Ge", 0.127, 0.3742, 0.0414], ["Ge", 0.3772, 0.1347, 0.0326], ["Ge", 0.117, 0.8759, 0.0425], ["Ge", 0.3545, 0.6285, 0.0413], ["Ge", 0.6188, 0.3637, 0.0418], ["Ge", 0.8743, 0.1264, 0.0425], ["Ge", 0.6105, 0.8683, 0.0461], ["Ge", 0.8729, 0.6232, 0.0426], ["Ge", 0.9889, 0.2632, 0.9995], ["Ge", 0.258, 0.974, 0.9973], ["Ge", 0.9628, 0.78, 0.0013], ["Ge", 0.2268, 0.5102, 0.9952], ["Ge", 0.5458, 0.2228, 0.9877], ["Ge", 0.7325, 0.9996, 0.0089], ["Ge", 0.4701, 0.7672, 0.0018], ["Ge", 0.7723, 0.4652, 0.0066], ["O", 0.8239, 0.5613, 0.6574], ["O", 0.2675, 0.8081, 0.6794], ["Ti", 0.9744, 0.3222, 0.5849], ["Ga", 0.6485, 0.9214, 0.5069], ["O", 0.1437, 0.6041, 0.4376], ["Ga", 0.1229, 0.3578, 0.4981], ["O", 0.1004, 0.7193, 0.8842], ["O", 0.1675, 0.1248, 0.7352], ["O", 0.1746, 0.9632, 0.947], ["Ga", 0.7708, 0.0062, 0.7839], ["Ga", 0.08, 0.583, 0.9147], ["O", 0.7378, 0.3244, 0.673], ["O", 0.3743, 0.8827, 0.9807], ["Ga", 0.0271, 0.7436, 0.7574], ["N", 0.2512, 0.274, 0.4764], ["Ga", 0.7433, 0.7344, 0.769], ["O", 0.2747, 0.6821, 0.9332], ["N", 0.9879, 0.3313, 0.5311], ["O", 0.3029, 0.7275, 0.4745], ["O", 0.6142, 0.6131, 0.4319], ["O", 0.1059, 0.1122, 0.4437], ["Ti", 0.9977, 0.1426, 0.8293], ["O", 0.0493, 0.9445, 0.5552], ["O", 0.6908, 0.9049, 0.9195], ["Ga", 0.7858, 0.47, 0.6995], ["O", 0.1788, 0.1888, 0.5884], ["N", 0.5902, 0.5132, 0.6028], ["O", 0.5223, 0.2639, 0.9367], ["O", 0.7745, 0.3116, 0.47], ["Ga", 0.5615, 0.1267, 0.8428], ["Ga", 0.3168, 0.1114, 0.7599], ["O", 0.6615, 0.156, 0.5986], ["O", 0.4486, 0.8222, 0.8059], ["O", 0.9182, 0.0036, 0.914], ["O", 0.4112, 0.1238, 0.5945], ["Ga", 0.5924, 0.6648, 0.6962], ["Ga", 0.5096, 0.876, 0.7613], ["N", 0.7395, 0.7875, 0.4849], ["O", 0.2804, 0.5524, 0.7357], ["O", 0.011, 0.248, 0.792], ["Ga", 0.5012, 0.6142, 0.8412], ["O", 0.5017, 0.2615, 0.5248], ["N", 0.0002, 0.7582, 0.6336], ["Ga", 0.3062, 0.7578, 0.576], ["O", 0.4376, 0.2386, 0.7579], ["O", 0.5285, 0.4778, 0.8012], ["Ga", 0.9505, 0.0508, 0.6452], ["O", 0.0895, 0.4708, 0.7709], ["Ti", 0.45, 0.942, 0.5959], ["Ga", 0.6206, 0.7557, 0.9197], ["N", 0.9381, 0.4865, 0.9013], ["N", 0.5268, 0.6919, 0.9589], ["O", 0.1613, 0.4431, 0.8922], ["O", 0.8592, 0.9362, 0.6703], ["O", 0.5656, 0.9849, 0.5538], ["Ga", 0.396, 0.907, 0.6897], ["O", 0.3197, 0.6199, 0.837], ["O", 0.0788, 0.377, 0.695], ["Ga", 0.3011, 0.4701, 0.8671], ["Ga", 0.0688, 0.077, 0.9259], ["O", 0.7989, 0.6664, 0.5909], ["Ga", 0.5524, 0.369, 0.8955], ["Ga", 0.5515, 0.1258, 0.7395], ["Ti", 0.3137, 0.2408, 0.6159], ["O", 0.4637, 0.5772, 0.6733], ["O", 0.7016, 0.4356, 0.8846], ["Ga", 0.7985, 0.6912, 0.5353], ["O", 0.6894, 0.7834, 0.6717], ["N", 0.2675, 0.878, 0.8663], ["O", 0.1962, 0.5805, 0.6671], ["O", 0.9105, 0.1369, 0.6002], ["Ga", 0.1247, 0.2255, 0.6929], ["N", 0.9251, 0.2507, 0.8714], ["Ga", 0.5366, 0.1514, 0.5598], ["Ga", 0.8445, 0.3965, 0.8611], ["O", 0.259, 0.2094, 0.6642], ["Ga", 0.1971, 0.7455, 0.8389], ["Ga", 0.6292, 0.2179, 0.6511], ["O", 0.0834, 0.0123, 0.8031], ["O", 0.4649, 0.7733, 0.5974], ["O", 0.8753, 0.364, 0.9849], ["Ga", 0.2206, 0.5073, 0.5748], ["Ga", 0.1039, 0.8482, 0.6696], ["Ti", 0.8201, 0.7823, 0.6331], ["Ga", 0.2055, 0.8165, 0.9172], ["N", 0.2926, 0.9217, 0.5807], ["O", 0.6789, 0.1423, 0.8841], ["O", 0.7754, 0.7043, 0.9122], ["Ga", 0.0272, 0.3407, 0.9107], ["O", 0.8235, 0.4439, 0.8076], ["Ga", 0.4739, 0.4498, 0.6339], ["Ga", 0.2302, 0.5565, 0.7894], ["O", 0.0089, 0.6293, 0.7166], ["N", 0.9307, 0.918, 0.4559], ["N", 0.6725, 0.1131, 0.6985], ["Ga", 0.1653, 0.0254, 0.5856], ["Ga", 0.7936, 0.5434, 0.9207], ["O", 0.3279, 0.0947, 0.8137], ["Ga", 0.0449, 0.7858, 0.5759], ["Ga", 0.3279, 0.6522, 0.6939], ["Ga", 0.0392, 0.0234, 0.7492], ["O", 0.292, 0.4059, 0.8145], ["O", 0.8374, 0.8869, 0.9868], ["O", 0.524, 0.9503, 0.4738], ["O", 0.3277, 0.4117, 0.6051], ["Ga", 0.8738, 0.4071, 0.4966], ["O", 0.6198, 0.6865, 0.5336], ["O", 0.0078, 0.4319, 0.4631], ["N", 0.4278, 0.0063, 0.7347], ["N", 0.0531, 0.2238, 0.9505], ["O", 0.703, 0.5145, 0.9633], ["O", 0.0966, 0.5517, 0.9692], ["O", 0.7921, 0.899, 0.5992], ["Ga", 0.6565, 0.635, 0.482], ["O", 0.7919, 0.5486, 0.5051], ["O", 0.3767, 0.6211, 0.5498], ["N", 0.4451, 0.4792, 0.474], ["O", 0.9704, 0.1675, 0.6834], ["O", 0.8533, 0.0521, 0.83], ["O", 0.4862, 0.2925, 0.6468], ["O", 0.9886, 0.7709, 0.949], ["O", 0.101, 0.9901, 0.6395], ["N", 0.1687, 0.6692, 0.5836], ["Ga", 0.9324, 0.9208, 0.5125], ["N", 0.6999, 0.5844, 0.7338], ["Ga", 0.605, 0.0437, 0.9221], ["O", 0.0762, 0.4543, 0.6028], ["Ga", 0.834, 0.1135, 0.884], ["O", 0.6365, 0.1336, 0.4433], ["Ga", 0.5283, 0.6352, 0.5739], ["O", 0.0621, 0.8819, 0.7228], ["O", 0.6596, 0.66, 0.8123], ["Ga", 0.4362, 0.3427, 0.8017], ["O", 0.4827, 0.9609, 0.6489], ["Ti", 0.1203, 0.5157, 0.7153], ["Ga", 0.9531, 0.3905, 0.7763], ["N", 0.455, 0.5034, 0.8875], ["N", 0.6797, 0.8882, 0.7532], ["O", 0.499, 0.0123, 0.8774], ["O", 0.3457, 0.4663, 0.965], ["O", 0.8879, 0.7903, 0.7789], ["O", 0.4712, 0.7676, 0.7167], ["N", 0.1532, 0.7058, 0.789], ["Ga", 0.781, 0.054, 0.5794], ["Ga", 0.6803, 0.5154, 0.787], ["O", 0.2227, 0.4733, 0.5211], ["O", 0.8386, 0.3899, 0.5914], ["O", 0.5197, 0.7458, 0.8759], ["O", 0.879, 0.0753, 0.7483], ["Ga", 0.7176, 0.9401, 0.6979], ["Ga", 0.079, 0.6061, 0.6296], ["Ga", 0.3982, 0.33, 0.4925], ["Ga", 0.8515, 0.8518, 0.9298], ["Ga", 0.4334, 0.8726, 0.857], ["Ga", 0.2147, 0.0155, 0.8404], ["O", 0.7915, 0.0047, 0.5264], ["O", 0.1155, 0.107, 0.8724], ["O", 0.627, 0.0998, 0.792], ["O", 0.5056, 0.2762, 0.8478], ["Ga", 0.4115, 0.5917, 0.9364], ["O", 0.8546, 0.3563, 0.7342], ["Ga", 0.8242, 0.2083, 0.7089], ["N", 0.6367, 0.0898, 0.9748], ["Ga", 0.333, 0.5832, 0.4963], ["Ga", 0.7513, 0.5138, 0.6106], ["O", 0.9431, 0.7646, 0.5333]]}, "definitions": "The barrier for holes is the channel's valence edge less the insulator's, and that for electrons is the insulator's conduction edge less the channel's. By our own rule, the glass's valence edge passes over one filled level for every 20 anions, which in oxides usually puts it 0.2 to 0.7 eV under the highest, and with nitrogen can put it further. Its conduction edge passes over up to as many empty levels that are spread over fewer than ten atoms.", "run_times": ["r²SCAN and HSE06 on the channel's crystal in our DFT code (8 atoms): 44 s on 16 vCPUs (Intel Xeon).", "melt, quench and vibrations of the glass with PET-MAD, 6 runs (123 atoms): 1,016 to 3,246 s each on 4 vCPUs (AMD EPYC, Intel Xeon).", "r²SCAN relaxation of the glass in our DFT code, 6 runs (123 atoms): 162 to 761 s each on 16 vCPUs (AMD EPYC, Intel Xeon).", "levels of the glass in our DFT code, once with HSE06 and twice with dielectric-dependent PBE0, 6 runs (123 atoms): 412 to 1,396 s each on 16 vCPUs (AMD EPYC, Intel Xeon).", "melt and quench of the insulator on the channel with PET-MAD, 10 runs (254 atoms): 1,051 to 1,537 s each on 16 vCPUs (AMD EPYC).", "r²SCAN relaxation of the stack in our DFT code, 10 runs (254 atoms): 310 to 582 s each on 16 vCPUs (AMD EPYC, Intel Xeon)."]}